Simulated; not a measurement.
{"formula": "BaI2", "space_group": "Pnma", "property": "relaxed structure and ground state", "method": {"name": "r²SCAN+rVV10", "program": "dft", "spin_orbit_shift_from": {"band gap": "r²SCAN+rVV10+SOC", "formation energy": "r²SCAN+rVV10+SOC"}, "in_general": "The crystal is relaxed with density functional theory in a plane-wave PAW code, using r²SCAN+rVV10, with spin. That is r²SCAN, a meta-GGA functional, with the nonlocal rVV10 term for dispersion forces. DFT starts from a learned potential's guess (PET-MAD or PET-OMat) where that lies near the starting structure, and from the starting structure too where the guess goes far. A few collinear magnetic orders are tried wherever a moment survives, and the relaxation keeps the starting symmetry unless such an order lowers it. All this is at 0 K, for perfectly ordered crystals, without zero-point energy, spin–orbit coupling or a Hubbard U."}, "structure": {"cell": {"a": 8.886, "b": 5.272, "c": 10.692}, "sites": [["Ba", "4c", 0.2493, 0.25, 0.1213], ["I", "4c", 0.027, 0.25, 0.8316], ["I", "4c", 0.1439, 0.25, 0.431]], "relaxed_in": "r²SCAN+rVV10", "starting_structure": "a measured one from the Crystallography Open Database", "before_relaxation": {"space_group": "Pnma", "cell": {"a": 8.922, "b": 5.304, "c": 10.695}, "sites": [["Ba", "4c", 0.2366, 0.25, 0.1215], ["I", "4c", 0.029, 0.25, 0.8387], ["I", "4c", 0.1393, 0.25, 0.4265]]}}, "values": {"volume_Å3_per_atom": 41.74, "density_g_per_cm3": 5.19, "formation_energy_eV_per_atom": -2.097, "cohesive_energy_eV_per_atom": 3.81, "band_gap_eV": 3.66, "least_direct_gap_eV": 3.66, "formation_energy_with_spin_orbit_eV_per_atom": -2.079, "band_gap_with_spin_orbit_eV": 3.34, "magnetic_order": "none"}, "measured": ["Measured at an unlisted temperature: a = 8.922 Å, b = 5.304 Å and c = 10.695 Å (Brackett et al., Journal of Physical Chemistry 67, 2132, 1963; COD 1527184). The relaxed volume is 1.0% smaller. In the measured cell, the relaxed fractional coordinates put every atom within 0.12 Å of its measured place."], "notes_on_the_results": {"notes": ["Relaxed BaI₂: space group Pnma, 12 atoms in the primitive cell, 41.74 Å³ per atom, 5.19 g/cm³", "Neighbours: Ba has 9 I at 3.44 to 3.99 Å. I1 has 5 Ba (2 at 3.64, 1 at 3.67 and 2 at 3.99 Å). I2 has 4 Ba (1 at 3.44, 2 at 3.46 and 1 at 3.55 Å).", "Formation energy: −2.097 eV per atom, from bcc Ba (space group Im-3m) and solid I₂ (space group Cmce).", "Magnetism: no moments survive from a start with parallel spins.", "Band gap (r²SCAN+rVV10): 3.66 eV, direct, at Γ.", "Band gap in r²SCAN+rVV10, with spin–orbit coupling: 3.34 eV, against 3.66 eV without it. With it the gap is direct, or nearly so.", "In r²SCAN+rVV10 the coupling raises the formation energy by 0.018 eV per atom, to −2.079."]}, "run_times": {"this_calculation": ["r²SCAN+rVV10 single point, 2 runs (12 atoms): 7 s (12 k-points) and 20 s (24 k-points, spin-polarised) on 4 vCPUs (AMD EPYC).", "r²SCAN+rVV10 relaxation, 2 runs (12 atoms): 8 s (24 k-points, 6 steps) and 20 s (90 k-points, 2 steps) on 16 vCPUs.", "r²SCAN+rVV10 single point with band energies (12 atoms, 24 k-points, bands at 58 k-points): 8 s on 16 vCPUs (AMD EPYC).", "r²SCAN+rVV10 single point with band energies (12 atoms, 24 k-points, bands at 14 k-points): 18 s on 4 vCPUs (AMD EPYC).", "r²SCAN+rVV10+SOC single point with band energies, 2 runs (12 atoms, 12 k-points): 13 s (bands at 13 k-points) and 15 s (with a search for the band edges over many further k-points) on 16 vCPUs (AMD EPYC).", "Together these used 20 vCPU-minutes."]}}